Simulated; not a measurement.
{"formula": "Ca4ZrTi3Si4O20", "space_group": "P-1", "property": "surface energy and band edges", "of": {"face": "(1 0 -1)", "termination": "2 O, with Ca2Si2O2 at 1.43 Å beneath it as cut"}, "method": {"name": "r²SCAN on a slab", "program": "dft"}, "notes": ["The cut isn't flat, but goes round some atoms.", "The cut breaks 15.7 Ca–O (2.39 to 2.49 Å) and 5.2 Ti–O (2.01 Å) bonds per nm², for the two new faces together.", "The slab is bare and stoichiometric. A learned potential (PET-OMat) chose its cut and starting positions, from which r²SCAN relaxed it, with its middle held.", "The remaining notes are on the crystal's structure and ground state.", "In a wide-gap oxide of Ti, V, Nb, Ta, Mo or W, the gap in r²SCAN is typically 0 to 15% below the measured edge of absorption, by our tests."], "caution": "Some of these results are doubtful; see the notes after them.", "structure": {"cell": {"a": 5.425, "b": 5.526, "c": 13.159, "alpha": 92.05, "beta": 92.8, "gamma": 106.16}, "sites": [["Ca", "2i", 0.0343, 0.6913, 0.372], ["Ca", "2i", 0.4828, 0.811, 0.1501], ["Zr", "1a", 0, 0, 0], ["Ti", "1h", 0.5, 0.5, 0.5], ["Ti", "2i", 0.2501, 0.2476, 0.2541], ["Si", "2i", 0.1946, 0.5588, 0.8676], ["Si", "2i", 0.3065, 0.9455, 0.62], ["O", "2i", 0.0901, 0.5037, 0.1937], ["O", "2i", 0.0954, 0.9541, 0.7047], ["O", "2i", 0.2185, 0.059, 0.1334], ["O", "2i", 0.2135, 0.3379, 0.9433], ["O", "2i", 0.2453, 0.6764, 0.5542], ["O", "2i", 0.2576, 0.8277, 0.932], ["O", "2i", 0.2901, 0.1719, 0.5461], ["O", "2i", 0.3023, 0.4417, 0.3771], ["O", "2i", 0.4003, 0.5462, 0.7816], ["O", "2i", 0.4125, 0.9919, 0.3172]], "relaxed_in": "r²SCAN", "starting_structure": "a calculated one from the Materials Project", "slab": {"atoms": 160, "thickness_A": 24.7, "surface_cell": {"a": 5.53, "b": 13.99, "gamma": 98.1}}}, "values": {"surface_energy_J_per_m2": null, "ionisation_energy_eV": null, "electron_affinity_eV": null}, "ground_state": {"method": "r²SCAN", "program": "dft", "energy_above_hull_meV_per_atom": 6, "magnetic_order": "none"}, "notes_on_the_results": {"notes": ["More than 3.5 Å below the face, neighbouring atoms move 0.5 Å against each other as the slab relaxes, so it may no longer be a piece of this crystal. So its figures are unreliable, and none is given as a value."], "on_the_method": {"known_error": "None applies, since it gives no value."}}, "run_times": {"this_property": ["The learned potential PET-OMat, first guess at the structure, which DFT may not use (32 atoms): 9 s on 4 vCPUs (Intel Xeon).", "The learned potential PET-OMat, screening and relaxations of candidate slabs, 4 runs: from 2.0 min (at most 128 atoms, 1 face) to 17 min (at most 128 atoms, 17 faces) on 16 vCPUs (Intel Xeon), summing to 27 min.", "r²SCAN relaxation in a fixed cell (128 atoms, 4 k-points, cell with vacuum, 7 steps): 1.8 min on 16 vCPUs (AMD EPYC).", "r²SCAN single point, 2 runs: 32 s (32 atoms, 48 k-points) and 2.1 min (128 atoms, 6 k-points, cell with vacuum) on 4 vCPUs (Intel Xeon 6975P-C).", "r²SCAN relaxation in a fixed cell, 5 runs (cell with vacuum): from 74 s (96 atoms, 6 k-points, 7 steps) to 3.9 min (192 atoms, 4 k-points, 7 steps) on 16 vCPUs, summing to 9.8 min.", "r²SCAN single point, 9 runs: from 11 s (32 atoms, 40 k-points) to 3.3 min (192 atoms, 6 k-points, cell with vacuum) on 16 vCPUs, summing to 8.8 min.", "r²SCAN single point with band energies, 4 runs: from 4 s (32 atoms, 24 k-points, bands at 1 k-point) to 6.8 min (160 atoms, 8 k-points, bands at 22 k-points, cell with vacuum) on 16 vCPUs, summing to 15 min.", "r²SCAN single point with band energies (32 atoms, 18 k-points, bands at 1 k-point): 24 s on 4 vCPUs (Intel Xeon).", "HSE06 single point with band energies (32 atoms, 18 k-points, bands at 6 k-points): 46 s on 16 vCPUs (Intel Xeon).", "HSE06 single point, 2 runs (cell with vacuum): 82 s (128 atoms, 2 k-points) and 2.9 min (96 atoms, 3 k-points) on 16 vCPUs.", "Together these used 18 vCPU-hours.", "These runs were for 3 cuts of its faces together."]}}